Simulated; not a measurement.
{"formula": "Cu6GeWS8", "space_group": "P6_3mc", "property": "Bader charges", "method": {"name": "r²SCAN, with Bader's analysis of the density", "program": "our DFT code", "known_error": "In our tests on over 100 crystals, our DFT code's and VASP's mean charges of an element differed by 0.01 e in the median, and by about 0.3 e at most, in perchlorates, where our DFT code's match a calculation with all the electrons."}, "notes": ["Sites are numbered by element in the order of the structure's list, and are given only where an element's atoms differ by 0.05 e or more.", "A Bader charge is not an oxidation state: in a salt it's usually smaller, and in an alloy it also counts how the atoms share the space.", "Our own script averages the atoms' charges, and gives any maximum of the density on a bond between two like atoms of a non-metal or metalloid to those atoms.", "The values leave out spin–orbit coupling.", "The remaining notes are on the crystal's structure and ground state.", "r²SCAN puts Cu's and Ag's filled d levels too high, so such a compound's gap is typically 0.6 to 1.1 eV too narrow, and can close."], "values": {"mean_charges_e": {"Cu": 0.54, "Ge": 1.36, "W": 1.55, "S": -0.77}, "charges_of_unlike_sites_e": {"S1": -0.85, "S2": -0.7, "S3": -0.83, "S4": -0.71}, "mean_basin_volumes_Å3": {"Cu": 13.5, "Ge": 13.3, "W": 13.6, "S": 24.3}}, "structure": {"cell": {"a": 7.516, "c": 12.354}, "sites": [["Cu", "6c", 0.1615, 0.8385, 0], ["Cu", "6c", 0.4968, 0.5032, 0.2487], ["Ge", "2a", 0, 0, 0.2471], ["W", "2b", "1/3", "2/3", 0.8762], ["S", "2a", 0, 0, 0.429], ["S", "2b", "1/3", "2/3", 0.6938], ["S", "6c", 0.164, 0.836, 0.1851], ["S", "6c", 0.4969, 0.5031, 0.9363]], "relaxed_in": "r²SCAN", "starting_structure": "a measured one from the Crystallography Open Database"}, "ground_state": {"method": "r²SCAN", "program": "our DFT code", "energy_above_hull_meV_per_atom": 0, "magnetic_order": "none"}, "run_times": {"this_property": ["Our DFT code, r²SCAN single point with Bader charges (32 atoms, 75 k-points): 2.0 min on 4 vCPUs (AMD EPYC)."]}}